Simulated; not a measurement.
{"formula": "CsZnRuF6", "space_group": "Imma", "property": "effective masses", "method": {"name": "r²SCAN without spin–orbit coupling or phonons, as the bare bands' conductivity masses, averaged over each edge's carriers at 300 K", "program": "The DFT code and BoltzTraP2 26.3.1"}, "notes": ["A carrier's mass is the harmonic mean over directions.", "The distance to the next band is the least at one k-point, among the states within 0.1 eV of the edge.", "The moments are held in their order, which a real crystal may have lost at 300 K. Another order, even of nearly the same energy, can halve or double a heavy mass.", "Values are capped at 50 mₑ. A heavier mass is only rough, and the interpolation's noise can make it far too light.", "Coordinates of k are in the reciprocal axes of the conventional cell.", "The remaining notes are on the crystal's structure and ground state.", "r²SCAN can choose the wrong magnetic order, or give one to a crystal that really has none."], "caution": "Some of these results are doubtful; see the notes after them.", "values": {"electron_mass_mₑ": "over 50", "electron_masses_by_direction_mₑ": {"along c": "over 50", "along b": "over 50", "along a": "over 50"}, "electron_density_of_states_mass_mₑ": 28, "effective_density_of_conduction_states_at_300_K_per_cm3": 3.7e+21, "conduction_bottom_at": "zone-boundary point k = (0, 0, 1)", "distance_to_the_next_conduction_band_of_its_spin_eV": 1.08, "hole_mass_mₑ": 7.2, "hole_masses_by_direction_mₑ": {"along b": 2.5, "along a": "over 50", "along c": "over 50"}, "hole_density_of_states_mass_mₑ": 13, "effective_density_of_valence_states_at_300_K_per_cm3": 1.2e+21, "valence_top_at": "zone-boundary point k = (0, 0, 1)", "distance_to_the_next_valence_band_of_its_spin_eV": 0.16}, "structure": {"cell": {"a": 7.323, "b": 7.46, "c": 10.57}, "sites": [["Cs", "4e", 0, 0.25, 0.6161], ["Zn", "4c", 0.25, 0.25, 0.25], ["Ru", "4a", 0, 0, 0], ["F", "4e", 0, 0.25, 0.3166], ["F", "4e", 0, 0.25, 0.9215], ["F", "16j", 0.1957, 0.0493, 0.1238]], "relaxed_in": "r²SCAN", "starting_structure": "a calculated one from the Alexandria database"}, "ground_state": {"method": "r²SCAN", "program": "dft", "energy_above_hull_meV_per_atom": 25, "magnetic_order": "antiferromagnetic"}, "notes_on_the_results": {"notes": ["Electrons, whose edge lies at the zone-boundary point k = (0, 0, 1): 130 mₑ along c, 230 along b and 270 along a, with a harmonic mean of 190. Their density-of-states mass, with all bands and valleys, is 27.7 mₑ. At the edge's own wavevector, the next band of its spin lies 1.15 eV higher. Among the states within 0.1 eV of the edge, that vertical distance falls to about 1.08 eV.", "Holes, whose edge lies at the zone-boundary point k = (0, 0, 1): 2.50 mₑ along b, 66 along a and 890 along c, with a harmonic mean of 7.20. Their density-of-states mass, with all bands and valleys, is 13.3 mₑ. At the edge's own wavevector, the next band of its spin lies 0.38 eV lower. Among the states within 0.1 eV of the edge, that vertical distance falls to about 0.16 eV.", "The gap of these bands, 0.82 eV, is well under HSE06's, 2.68, so their edges may be other states than the real ones, or have other shapes.", "The remaining notes are on the crystal's structure and ground state.", "Without a U, the gap in r²SCAN of a compound with moments on an open d shell can be several times too narrow.", "The ground state leaves out spin–orbit coupling, which is strong on Ru, and can change or remove the moments, and with them the order and any gap."], "on_the_method": {"known_error": "We have no test on magnets or on bands as narrow as its electrons' and holes', whose masses depend strongly on the functional, and whose real carriers often hop as small polarons."}}, "run_times": {"this_property": ["r²SCAN single point with band energies, 5 runs (18 atoms, 5×5×5 k-mesh, spin-polarised): from 26 s (bands at 1 k-point) to 83 s (bands at 296 k-points) on 16 vCPUs (Intel Xeon), summing to 4.7 min.", "BoltzTraP2, band interpolation and Boltzmann transport (18 atoms, 6 bands, 317 irreducible k-points): 4 s on 4 vCPUs (AMD EPYC).", "Together these used 75 vCPU-minutes."]}}